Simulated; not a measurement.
{"formula": "Zn2TeSe", "space_group": "P3m1", "property": "second-order optical susceptibility", "method": {"name": "r²SCAN perturbation theory to third order, for the electrons at low frequency with the ions held, on the structure from r²SCAN+rVV10", "program": "The DFT code, with our own scripts for the figures over directions", "known_error": "In our tests on CdTe, ZnGeP₂, GaAs and ZnO, whose gaps in r²SCAN are under 1.5 eV, the largest entries were 1.2, 1.2, 1.35 and 3.2 times those measured with infrared light (ZnO's by Zu et al., arXiv:2304.14532), and a smaller entry was far rougher."}, "notes": ["The response has local fields but no excitons, and keeps r²SCAN's own gap, which is about 1.0 eV on its k-mesh, though a mesh can miss the band edges.", "d is half of χ⁽²⁾, in Voigt's notation with x along a and z along c. Symmetry, and Kleinman's at low frequency, gives the entries that aren't listed, and all change sign in the inverted crystal.", "A powder's d is Kurtz and Perry's root mean square over orientations, which ignores phase matching. The largest d is a size, without its sign.", "Miller's ratio is the powder's d over the cube of the mean linear susceptibility.", "The values leave out spin–orbit coupling.", "The remaining notes are on the crystal's structure and ground state.", "Without spin–orbit coupling, a narrow gap in r²SCAN+rVV10 of a compound of Sb, Te, Hg or Tl can be too wide as well as too narrow.", "With spin–orbit coupling a gap in r²SCAN+rVV10 is usually too narrow, so it needn't be nearer the real one than the gap without."], "caution": "The crystal's structure or ground state is in some doubt; see the notes after the results.", "structure": {"cell": {"a": 4.139, "c": 6.809}, "sites": [["Zn", "1a", 0, 0, 0], ["Zn", "1b", "1/3", "2/3", 0.4679], ["Te", "1a", 0, 0, 0.613], ["Se", "1b", "1/3", "2/3", 0.1092]], "relaxed_in": "r²SCAN+rVV10", "starting_structure": "a calculated one from the Alexandria database"}, "values": {"powder_d_pm_per_V": 21.2, "largest_d_with_pump_and_harmonic_polarised_alike_pm_per_V": 47.7, "light_polarised_for_that_d": "along c", "d_pm_per_V": {"d33": -47.7, "d31": 11.0, "d22": -10.3}, "refractive_indices_for_light_polarised": {"across c": 2.648, "along c": 2.681}, "miller_ratio_pm_per_V": 0.095}, "ground_state": {"method": "r²SCAN+rVV10", "program": "dft", "energy_above_hull_meV_per_atom": 36, "magnetic_order": "none"}, "notes_on_the_results": {"notes": ["The remaining notes are on the crystal's structure and ground state.", "Another structure of this formula, one from Alexandria in space group I-42d, lies 22 meV per atom below the crystal."]}, "run_times": {"this_property": ["r²SCAN DFPT Raman tensors and χ⁽²⁾ with their ground state (4 atoms, 144 k-points, 1,352-point k-mesh for the density and further k-points of its own for the field's response): 4.6 min on 16 vCPUs (AMD EPYC)."]}}